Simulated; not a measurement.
{"formula": "TiCr3Ge2C2", "space_group": "P3m1", "property": "magnetic ground state among collinear orders", "method": {"name": "r²SCAN", "program": "dft", "known_error": "On metals of V to Ni other than oxides and halides in our tests, it told rightly whether a magnet has a net moment or is an antiferromagnet in 82 of 96, made strong magnets' net moments 14% too large on average, and gave moments to 13 of 22 that have no magnetic order. Its competing phases and elements may have used any of our builds. Put on one zero, their energies agreed within 0.13 meV per atom in nine of ten, but about one magnetic run in fifty ended in another state."}, "notes": ["The moments are spins alone, and a site's is that within a sphere whose radius is about 0.4 of its atom's shortest bond.", "A label such as Cr1 counts that element's sites, in the structure's order.", "The polarisation is averaged over about 0.1 eV.", "Moments that are too large can reverse the polarisation's sign, as they do in iron.", "r²SCAN puts the magnetic metals Cr, Fe and Co too low in energy beside many of their compounds, so one that has been made can seem unstable, most of all where that element is among its competing phases.", "In our tests r²SCAN made most magnetic metals' net moments too large, a few by over half. A weak moment can be several times too large, and even a large one may not be real."], "caution": "Some of these results are doubtful; see the notes after them.", "values": {"magnetic_order": "ferrimagnetic", "kind_of_order_is_decided_in_this_method": true, "net_moment_μB_per_formula_unit": 1.81, "magnetisation_T": 0.21, "site_moments_μB": {"Ti": -0.12, "Cr1": -2.05, "Cr2": 1.95, "Cr3": 1.9, "Ge1": -0.09, "Ge2": 0.05, "C2": -0.1}, "spin_polarisation_at_fermi_level_percent": 7, "list_of_orders": [{"order": "the ground state's order (spins opposed in all of the Cr1–Cr2 pairs at 2.62 Å, none of the Cr2–Cr3 pairs at 3.95 Å and all of the Cr1–Cr3 pairs at 6.49 Å)", "energy_meV_per_magnetic_atom": -92}, {"order": "spins opposed in all of the Cr1–Cr2 pairs at 2.62 Å, none of the Cr2–Cr3 pairs at 3.95 Å and none of the Cr1–Cr3 pairs at 6.49 Å", "energy_meV_per_magnetic_atom": -81}, {"order": "spins opposed in all of the Cr1–Cr2 pairs at 2.62 Å, all of the Cr2–Cr3 pairs at 3.95 Å and all of the Cr1–Cr3 pairs at 6.49 Å", "energy_meV_per_magnetic_atom": -72}, {"order": "parallel spins (1.0 to 1.8 μB on Cr)", "energy_meV_per_magnetic_atom": 0}]}, "structure": {"cell": {"a": 3.037, "c": 12.308}, "sites": [["Ti", "1a", 0, 0, 0], ["Cr", "1a", 0, 0, 0.3326], ["Cr", "1b", "1/3", "2/3", 0.4979], ["Cr", "1b", "1/3", "2/3", 0.822], ["Ge", "1a", 0, 0, 0.6603], ["Ge", "1b", "1/3", "2/3", 0.1687], ["C", "1c", "2/3", "1/3", 0.4158], ["C", "1c", "2/3", "1/3", 0.9021]], "relaxed_in": "r²SCAN", "starting_structure": "a calculated one, made by putting other elements into a structure from the Materials Project or the Crystallography Open Database and relaxing it with the learned potential PET-OMat"}, "ground_state": {"method": "r²SCAN", "program": "dft", "energy_above_hull_meV_per_atom": 15}, "notes_on_the_results": {"notes": ["By their coarse meshes of k-points, the list's energies can be several meV off.", "Spins are opposed in all of the Cr1–Cr2 pairs at 2.69 Å and in none of the Cr1–Cr1 pairs at 3.04 Å.", "This is the lowest state found from 21 collinear starts. The list's distances and energies, per Cr, are from rougher runs with fewer k-points, on the structure relaxed from parallel spins. With the two compared states relaxed and with the full k-points, this state lies 55 meV per Cr below parallel spins. The list leaves out further states, from −57 up."]}}